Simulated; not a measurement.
{"film": "amorphous Ga₂O₃", "defect": "one added H", "method": "Plane-wave PAW DFT in VASP 6.6.1, with the potentials In_d, Ga_d_GW, Zn, O and H, at 450 eV, in a periodic amorphous cell of about 72 metal atoms, made self-consistent at the one k-point (¼, ¼, ¼). Each run begins with a rough one in PBEsol, which in a charged cell gives a BRMIX warning, as it starts from neutral atoms. Every run is a single point at a structure that r²SCAN relaxed in our DFT code, in a cell that a learned potential had quenched. A defect's structure is a minimum from a search about one site. It needn't be the lowest there, nor its charge the stable one. The cell has one defect for about 100 O, and a uniform background cancels any charge. Its O are matched to the perfect film's by the least movement, which also names any vacant site, and a distance from the defect is from the nearest of that site and its H. r²SCAN and LAK are meta-GGAs, and HSE06 is a screened hybrid. A quadrupole coupling, as NMR sees it, is C_Q = eQV_zz/h, where V_zz is the largest principal value in size of the electric field gradient at the nucleus, with the atoms at rest and no spin. η is that tensor's asymmetry, from 0 to 1, and near 1 the sign of C_Q means little. Q is 2.85783 for ²H, −25.58 for ¹⁷O, 772 for ¹¹⁵In, 107 for ⁷¹Ga and 122 for ⁶⁷Zn, in mb (Pyykkö, Mol. Phys. 116, 1328, 2018), the last good to 8%. The cores are frozen, so their polarisation is left out. The atoms described are any H, any hydroxyl's O, the nearest metal to any H on metal and, where electrons are trapped, the nearby metal or pair of metals whose spheres gain most s electrons in r²SCAN. Beside an H, those must also match the metals that hold the electrons in our DFT code. If that leaves no O or no metal, the most changed one is added, which is that within 4 Å whose 1s level the defect moves most, up or down. In, Ga and Zn count as bonded to O within 2.65, 2.35 and 2.5 Å, and to H within 2.45, 2.2 and 2.25, and H to O within 1.3.", "film's_making": "The film is modelled by 8 cubic, periodic and stoichiometric cells of 180 atoms, with no surface and no hydrogen of their own. A learned potential cooled each from a melt, at 10 K/ps from 1,900 to 700 K, at no pressure. r²SCAN relaxed the cells to zero pressure, though a cube keeps a shear stress of about 1 GPa, and aged them: it put a vacancy (neutral, and +2) or a proton at each O, or a hydride beside each metal atom, relaxed, undid that and relaxed again, and kept any form that was over 0.04 eV lower with no O–O or metal–metal bond. A wider search can still find lower ones. A sputtered or ALD film isn't made so, and its structure may differ.", "known_errors": "Against PySCF's r²SCAN with all electrons in 11 small molecules, the gradients at In, Ga and Zn were on average 10 to 12% too small with the usual potentials, and 2 to 4% with semicore ones, which free the next s and p shells. With either they were about 4% too small at O, and 3% too large at H. In four cells of amorphous InGaZnO₄, semicore potentials raised In's by 10%, Ga's by 9% and Zn's by 4%. No value here is corrected for that. In five defects' cells with the usual potentials, a cutoff of 600 eV or four k-points moved an element's in r²SCAN by under 1% on average. No larger cell was tried, and no second code has repeated a film.", "lab_check": "Against seven measured couplings of Zn, Ga and O in crystalline oxides and hydroxides, r²SCAN's median miss was 20%, which misses our bar of 15%, LAK's 20% and HSE06's 18%. r²SCAN's were 20 to 26% too small at three Ga, 43% at the one Zn, and up to 17% too large at three O. With semicore potentials, which we tried afterwards, its median miss was 18%. We found none at In or H, or in a film.", "series": "Quadrupole couplings: added H atoms in amorphous Ga₂O₃", "cell": {"name": "cell 2, site 154", "atoms_with_no_defect": "Ga72 O108", "side_Å": 12.88, "film's_density_g/cm³": 5.26}, "charge": "−1", "hydrogen_is": "H on metal", "atoms_within_4_Å_of_the_defect_or_described_below,_by_their_numbers_in_this_cell,_xyz_in_Å": "H 180: 0.00 0.00 0.00; Ga 35: 1.04 -0.87 -0.74; O 87: -2.31 -0.93 0.64; O 83: 1.44 0.31 -2.20; Ga 70: -0.23 1.29 -2.34; O 154: -0.87 1.96 1.63; O 105: 2.40 -1.46 0.37; O 177: -1.68 0.18 -2.33; Ga 61: -2.34 0.67 1.62; O 86: 0.62 -2.44 -1.62; O 120: -2.58 1.55 -0.06; O 145: -0.01 -2.85 0.99; Ga 26: -2.97 -0.15 -1.00; O 125: -0.14 2.85 -1.35; Ga 16: -1.15 3.15 0.25; Ga 21: -1.85 -2.58 1.45; O 138: 3.12 1.60 -0.14; Ga 58: 1.72 -2.61 1.65; O 92: -1.59 0.24 3.29; Ga 55: -0.32 -3.79 -0.66; Ga 46: -0.50 1.82 3.44", "about_this_form": ["This form came from a search for H on metal, which usually isn't the lowest at this charge: in r²SCAN a hydroxyl beside a metal–metal bond is often lower."], "nuclei": [{"nucleus": "²H of atom 180", "is": "an H on metal", "neighbours_(and_how_many_O_each_metal_has)": "Ga at 1.54 Å (3 O); nearest O at 2.57 and 2.65 Å", "C_Q_MHz": {"r²SCAN": 0.08, "LAK": 0.083, "HSE06": 0.08}, "η": {"r²SCAN": 0.1, "LAK": 0.1, "HSE06": 0.1}}, {"nucleus": "¹⁷O of atom 86", "is": "the most changed O within 4 Å", "neighbours_(and_how_many_O_each_metal_has)": "Ga at 1.84 Å (5 O), Ga at 1.85 Å (3 O), Ga at 1.90 Å (5 O)", "from_the_defect_Å": 2.99, "in_the_perfect_film": "Ga at 1.79 Å (4 O), Ga at 1.85 Å (5 O), Ga at 1.93 Å (5 O)", "moved_from_there_Å": 0.25, "in_the_perfect_film_in_r²SCAN": {"C_Q_MHz": 4.39, "η": 0.72}, "C_Q_MHz": {"r²SCAN": 4.44, "LAK": 4.01, "HSE06": 4.71}, "η": {"r²SCAN": 0.44, "LAK": 0.47, "HSE06": 0.44}}, {"nucleus": "⁷¹Ga of atom 35", "is": "the nearest metal to an H on metal", "neighbours": "O at 1.85, 1.85 and 1.92 Å; H at 1.54 Å; nearest metal Ga at 2.97 Å", "from_the_defect_Å": 1.54, "in_the_perfect_film": "O at 1.79, 1.81, 1.82 and 1.97 Å; nearest metal Ga at 2.83 Å", "moved_from_there_Å": 0.96, "in_the_perfect_film_in_r²SCAN": {"C_Q_MHz": 35.0, "η": 0.18}, "C_Q_MHz": {"r²SCAN": -30.0, "LAK": -29.7, "HSE06": -30.6}, "η": {"r²SCAN": 0.65, "LAK": 0.66, "HSE06": 0.65}}], "other_atoms_within_4_Å": {"columns": "the atom (and its neighbours), its distance from the defect in Å, C_Q in MHz in the perfect film in r²SCAN, the same here in r²SCAN, LAK and HSE06, and η here in r²SCAN", "rows": ["O 87 (Ga3) 2.57 5.43 5.92 5.59 6.09 0.62", "O 83 (Ga4) 2.65 2.59 1.61 1.49 1.75 0.57", "Ga 70 (4 O) 2.68 22.0 22.4 22.7 23.2 0.65", "O 154 (Ga3) 2.70 3.53 3.95 3.62 4.15 0.85", "O 105 (Ga3) 2.83 4.61 5.63 5.18 5.85 0.33", "O 177 (Ga3) 2.88 5.05 5.07 4.70 5.29 0.72", "Ga 61 (5 O) 2.92 20.8 22.3 22.4 23.0 0.37", "O 120 (Ga4) 3.01 -1.82 -1.93 -1.82 -2.05 0.25", "O 145 (Ga3) 3.02 5.36 5.11 4.81 5.25 0.44", "Ga 26 (5 O) 3.14 6.7 -6.5 -6.5 -6.8 0.77", "O 125 (Ga3) 3.16 6.27 6.24 5.86 6.42 0.37", "Ga 16 (5 O) 3.36 -10.9 -10.8 -10.9 -11.1 0.88", "Ga 21 (5 O) 3.49 14.0 14.9 14.8 15.3 0.26", "O 138 (Ga3) 3.52 5.41 5.08 4.72 5.22 0.88", "Ga 58 (5 O, was 4 O) 3.53 -11.5 -13.7 -13.7 -14.1 0.42", "O 92 (Ga3) 3.66 4.93 4.91 4.54 5.07 0.55", "Ga 55 (5 O) 3.86 14.8 -10.6 -10.6 -11.0 0.86", "Ga 46 (5 O) 3.92 -10.1 -10.2 -10.2 -10.6 0.44"]}, "run_times": ["r²SCAN ground state, with core levels and field gradients, in VASP, 2 runs (180 to 181 atoms): 594 to 1,162 s each on 16 vCPUs (AMD EPYC).", "LAK ground state, with core levels and field gradients, in VASP (181 atoms): 725 s on 16 vCPUs (AMD EPYC).", "HSE06 ground state, with core levels and field gradients, in VASP (181 atoms): 4,055 s on 16 vCPUs (AMD EPYC)."]}